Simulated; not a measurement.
{"step": "HCl* → Cl* + H*", "covered_by": "O*, 21 in the cell, or 13.7 a nm²", "face": "NbSi₂(10-12)", "about": "Part of a network of reactions for the thermal atomic layer deposition of NbSi2 on itself. The slab was cut from the crystal at rev-vdW-DF2's lattice (a = 4.810, c = 6.607 Å), and is 7.6 Å thick, with its lowest 52% of atoms held and Si outermost. In rev-vdW-DF2 it had the lowest surface energy, by only 1 to 3%, of 24 endings of 6 low-index faces that aren't polar, each in its smallest cell, at chemical potentials midway between those of the film's equilibria with its two neighbouring solids. In rev-vdW-DF2's tests of this slab with Cl, CO and an adatom, a finer k-mesh than the energies' moved an energy of adsorption by up to 0.006 eV (0.5%), a wider cell (where the site was the same) by 0.01 eV (1.0%), and more held layers by 0.03 eV (2.5%), where the percentages are of those energies' mean size.", "method": "Plane-wave PAW DFT in our DFT code. rev-vdW-DF2 made the structures and vibrations, from starts that learned potentials proposed, and r²SCAN+rVV10, optB88-vdW and RPBE are single points on those structures. optB88-vdW is close kin to rev-vdW-DF2, so their agreement shows little. RPBE has no dispersion, so it binds large fragments too weakly, to the slab and to each other. A star marks what is adsorbed. Energies are electronic, with no zero-point energy unless they say so. PET-MAD ran with D3 dispersion. The slab is Nb27Si60, with its lowest 45 atoms held, in a cell of 1.53 nm² by 22.5 Å, with a dipole correction. Its k-mesh is 2×2 shifted for structures and 3×3 shifted for energies, which are extrapolated from a Gaussian smearing of 0.2 eV. Each energy had a search for lower electronic states. rev-vdW-DF2's also tested for a magnet, and the other methods have spin only where it found one. In a bond or a structure the slab's atoms are marked (s) and the layer's (l), and z is from the slab's highest atom under the layer alone. Atoms count as bonded within 1.22 times the sum of their covalent radii plus 0.1 Å, and hollows of different stacking aren't told apart. Wavenumbers are with the slab held still, so by the reduced mass the stretch of a bond to one of its atoms is too low, by up to about half where that atom is much the lighter. The layer is held still too, so the stretch of a heavy atom's bond to one of its light atoms can be several times too low. The layer's copies are spectators, and whatever the equation names is added to them. Every structure has that same count, which stay whole on the slab but are arranged anew, and its energy is taken against the layer alone, as its own search arranged it, which needn't be the lowest way. What is added can squeeze the spectators into the rest of a small cell, which can cost more than on a wide face at this coverage. Only a metal atom that is added, bare or in a complex, may bond to spectators, and not if one of its ligands is their like. Any other bond to one counts as another species, and so as another step. Whether such a layer would form, or last at a process's temperature, isn't tested here. Each reactant and product is at its lowest found, in a cell of its own with the whole layer.", "the_layer_alone_in_rev-vdW-DF2": {"copies_by_their_bonds": {"O to 2 Si": 8, "O to 2 Nb and 1 Si": 6, "O to 1 Nb and 2 Si": 4, "O to 1 Nb and 1 Si": 3}, "copies_under_a_slab_atom": 2, "it_rebuilds_the_face": "It moves atoms of the slab by up to about 1.3 Å."}, "search": "The learned potential PET-MAD began 18 scans and 40 guesses with the bonds half made, tried tops in 64 further arrangements of the spectators, and refined the lowest. A further search put DFT's top on the clean face among the spectators. DFT tried only the lowest few paths, and a lower one may exist. Moves between sites, of the spectators too, are taken to be faster than the step.", "known_errors": ["Against 15 barriers of small molecules on Ru, Rh, Ir and NiAl, derived from measurements (three are those of functionals that match molecular beams, one of them RPBE), the mean absolute error was 0.41 eV (46% of the mean size) in rev-vdW-DF2, 0.50 (55%) in r²SCAN+rVV10, 0.35 (39%) in optB88-vdW and 0.16 (18%) in RPBE. On average rev-vdW-DF2 put the 7 from the gas 0.56 eV (77%) too low, the 5 splittings on the surface 0.29 eV (31%) too low and the 3 recombinations 0.28 eV (22%) too high. In rev-vdW-DF2, 29 differences between them of over 0.2 eV (0.87 on average) were 58% off, and 86% had the right sign. So rev-vdW-DF2 missed our pass mark (0.2 eV and 25%, with differences under 50% off and 85% right in sign). RPBE met it. Trends between faces are barely tested. No measured case had a halogen, a precursor or a large ligand, or was on Mo or a silicide.", "That check is of clean faces. Among spectators only two values were checked, water's binding among O on Ru and CO's barrier to burning among O on Rh (with 0.44 of a layer, against the measured 0.5), and the mean absolute error was 0.18 eV (20% of the mean size) in rev-vdW-DF2, 0.33 (37%) in r²SCAN+rVV10, 0.18 (21%) in optB88-vdW and 0.27 (30%) in RPBE. These are too few for a pass.", "A lower arrangement may exist. A fragment that is no step's reactant has seldom had such a start.", "Of 161 random states and tops on covered faces, a search twice as long from another seed found one lower by over 0.1 eV for 29 (18%), by 1.12 eV at most, and only a higher one for 25. It found one for 1 of the 2 that had none.", "In 14 random cases with no spin in the narrower cells, VASP's r²SCAN+rVV10 gave the saddles' heights over their two ends within 0.008 eV of this program's on average (1.0% of their mean size), and 0.04 eV at worst."], "outcome": "On the lowest proposed path DFT found no saddle, and its start relaxed straight to the products. The top is no stationary point: DFT relaxed it with its reacting coordinates held where PET-MAD's path was highest, and with springs on any other bond within the adsorbate that was about to part.", "top_above_the_reactants_eV": {"covered": {"r²SCAN+rVV10": 0.17, "optB88-vdW": 0.03, "RPBE": 0.19}, "clean": {"rev-vdW-DF2": 0.05, "r²SCAN+rVV10": 0.02, "optB88-vdW": 0.08, "RPBE": 0.12}}, "top_above_the_free_molecule_eV": {"covered": {"r²SCAN+rVV10": -0.1, "optB88-vdW": -0.27, "RPBE": 0.19, "signs": "differ, but only by RPBE's"}, "clean": {"rev-vdW-DF2": -0.18, "r²SCAN+rVV10": -0.21, "optB88-vdW": -0.19}}, "top_above_the_products_eV": {"covered": {"rev-vdW-DF2": 2.31, "r²SCAN+rVV10": 2.69, "optB88-vdW": 2.27, "RPBE": 2.29, "range": "0.42 eV, 18% of their mean size (0.42 eV without RPBE)"}, "clean": {"rev-vdW-DF2": 1.72, "r²SCAN+rVV10": 1.88, "optB88-vdW": 1.7, "RPBE": 1.48}}, "reaction_energy_eV": {"covered": {"rev-vdW-DF2": -2.2, "r²SCAN+rVV10": -2.53, "optB88-vdW": -2.25, "RPBE": -2.09, "range": "0.44 eV, 19% of their mean size (0.33 eV without RPBE)", "signs": "agree"}, "clean": {"rev-vdW-DF2": -1.67, "r²SCAN+rVV10": -1.86, "optB88-vdW": -1.62, "RPBE": -1.36}}, "rates": {"about": "By transition-state theory, at kT/h over the highest in free energy of the top and the two sides, with no tunnelling, diffusion or count of equivalent paths. Where two fragments meet, a constant is per site, and is to be multiplied by both coverages. The adsorbate's atoms vibrate harmonically on a rigid slab, with imaginary modes and those under 50 cm⁻¹ raised to that, which understates the entropy of what is loosely bound. They leave out the layer's own vibrations and the entropy of its arrangements.", "°C": [200, 300, 400], "forward": {"rev-vdW-DF2_zero_point_change_to_the_top_eV": -0.07, "rev-vdW-DF2_prefactor_over_the_top_at_300_°C_per_s": "2.1e+11", "log10_rate_constant_per_s": {"rev-vdW-DF2": [11.0, 11.0, 11.0], "r²SCAN+rVV10": [10.4, 10.5, 10.6], "optB88-vdW": [11.9, 11.7, 11.7], "RPBE": [10.1, 10.3, 10.4], "range": [1.8, 1.4, 1.3], "range_without_RPBE": [1.5, 1.2, 1.1]}}, "backward": {"rev-vdW-DF2_zero_point_change_to_the_top_eV": -0.1, "rev-vdW-DF2_prefactor_over_the_top_at_300_°C_per_s": "6.7e+12", "log10_rate_constant_per_s": {"rev-vdW-DF2": [-10.8, -6.6, -3.7], "r²SCAN+rVV10": [-14.8, -10.0, -6.5], "optB88-vdW": [-10.3, -6.2, -3.4], "RPBE": [-10.5, -6.4, -3.5], "range": [4.5, 3.8, 3.1], "range_without_RPBE": [4.5, 3.8, 3.1]}}, "from_the_gas": {"about": "Of an ideal gas that is trapped at every collision, and then either leaves or takes this step, on 15 sites a nm². It assumes a free way to where the path begins, which may be a ready hole in the layer, so the real chance may be orders of magnitude lower.", "collisions_per_site_and_s_at_10_Pa": [13000.0, 12000.0, 11000.0], "log10_chance_per_collision_if_the_way_in_is_free": {"rev-vdW-DF2": [-1.2, -1.4, -1.6], "r²SCAN+rVV10": [-1.5, -1.7, -1.8], "optB88-vdW": [-0.2, -0.4, -0.7], "RPBE": [-4.7, -4.3, -4.0], "range": [4.5, 3.9, 3.3], "range_without_RPBE": [1.3, 1.3, 1.1]}}}, "in_rev-vdW-DF2": {"apart": {"HCl*": "it lies clear of the slab", "Cl*": "Cl to 1 Si", "H*": "H to 1 Nb and 1 Si"}, "along_the_path": {"top": {"eV_against_the_top_on_the_structures_mesh": 0.0, "parting_Cl1–H2_Å": 1.48, "bonded": "Cl to 1 Si"}, "after": {"eV_against_the_top_on_the_structures_mesh": -1.25, "parting_Cl1–H2_Å": 2.88, "bonded": "Cl to 1 Si; H to 1 Nb and 1 Si"}}, "at_the_top": {"bonds_to_the_slab_Å": {"Cl1–Si(s)": [2.31]}, "own_bonds_Å": {"Cl1–H2": 1.48}, "bader_charge_e": -0.24, "bader_charges_e": {"Cl1": -0.42, "H2": 0.18}, "work_function_eV": {"the_layer_alone": 5.96, "with_it": 5.82}, "wavenumbers_cm-1": "228i 107 159 630 680 805", "to_the_nearest_spectators_Å": ["H2–O(l) 2.74", "Cl1–O(l) 2.88", "H2–O(l) 3.00"], "structure_Å": "Cl1 0.00 0.00 1.70; H2 -0.08 -1.09 0.69; Si(s) -0.53 1.48 0.01; O(l) -2.54 -2.19 0.21; O(l) -1.80 0.51 -0.49; O(l) 1.86 -2.98 -0.60"}}, "notes": ["On the clean face, the saddle's mode hardly changes the reacting Cl–H distance, so it's mainly another motion, such as a turn, a slide or an approach to the slab."], "doubts": ["The barrier to getting through the layer from the gas has no estimate here, and may be what limits this step.", "Some of these results are doubtful; see the notes after them."], "notes_on_the_results": {"doubts": ["HCl*, with the layer, moves an atom of the slab by about 1.27 Å, so it doesn't simply lie on the face as that was cut.", "In rev-vdW-DF2 2 of 4 starts of HCl* didn't stay as they were. The lowest of those became Cl* + H*, 1.14 eV below the given state, which may be short-lived.", "Cl*, with the layer, moves an atom of the slab by about 1.67 Å, so it doesn't simply lie on the face as that was cut.", "H*, with the layer, moves an atom of the slab by about 1.26 Å, so it doesn't simply lie on the face as that was cut.", "The top, with the layer, moves an atom of the slab by about 1.22 Å, so it doesn't simply lie on the face as that was cut."]}, "run_times": ["a search for a fragment's layers with the learned potential PET-MAD (123 atoms): 10,681 s on 16 vCPUs (AMD EPYC).", "anneals by molecular dynamics, and relaxations with a learned potential, and not DFT (108 atoms): 64 s on one shared H100.", "relaxations with a learned potential, and not DFT (108 atoms): 1 s on one shared H100.", "rev-vdW-DF2 relaxation of a slab in our DFT code, 5 runs (108 atoms): 104 to 168 s each on 16 vCPUs (AMD EPYC, Intel Xeon).", "rev-vdW-DF2 single point on a slab in our DFT code, with a search for lower electronic states, 5 runs (108 to 110 atoms): 23 to 483 s each on 16 vCPUs (AMD EPYC, Intel Xeon).", "a search for a fragment's poses with the learned potential PET-MAD (89 atoms): 146 s on 16 vCPUs (AMD EPYC).", "a search for a step's saddles with the learned potential PET-MAD, 3 runs (89 to 110 atoms): 1,091 to 3,086 s each on 16 vCPUs (AMD EPYC).", "a search for a fragment's poses among spectators with the learned potential PET-MAD (110 atoms): 1,078 s on 16 vCPUs (AMD EPYC).", "rev-vdW-DF2 search for a saddle and its ends in our DFT code, with the learned potential PET-MAD choosing the steps, 3 runs (110 atoms): 130 to 4,135 s each on 16 vCPUs (AMD EPYC, Intel Xeon).", "r²SCAN+rVV10 single point on a slab in our DFT code, with a search for lower electronic states, 3 runs (108 to 110 atoms): 133 to 242 s each on 16 vCPUs (AMD EPYC).", "optB88-vdW single point on a slab in our DFT code, with a search for lower electronic states, 3 runs (108 to 110 atoms): 80 to 158 s each on 16 vCPUs (AMD EPYC, Intel Xeon).", "RPBE single point on a slab in our DFT code, with a search for lower electronic states, 3 runs (108 to 110 atoms): 36 to 91 s each on 16 vCPUs (AMD EPYC, Intel Xeon).", "rev-vdW-DF2 force constants of an adsorbate by finite differences in our DFT code (110 atoms): 546 s on 16 vCPUs (Intel Xeon)."]}